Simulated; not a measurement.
{"formula": "CaGaNpCl6", "space_group": "P-31c", "property": "orbital make-up of the electronic states", "method": {"name": "r²SCAN+U (U = 1 eV on Np), with Löwdin's projections of the states", "program": "dft", "known_error": "We haven't tested it with a U on an f shell, and without a U another choice of orbitals often changes a share by 10 to 60% of itself, and typically moves a centre by 0.1 eV, or by 0.3 for an early metal's d and 0.7 for a metal's p."}, "notes": ["The DFT code projects the states on free atoms' orbitals, made orthogonal by Löwdin's method, and our own script averages over energy, so counts and shares are approximate.", "A shell's centre is the mean energy of the middle 80% of its filled states, over all its element's atoms, and its marks are the means around their 10% and 90% points. Its count includes its share of the bonds, so a formally empty shell has one too.", "Energies are from the valence-band top, and states are counted down to −12 eV, or −17 for Ga 4s, Ga 4p, Np 6d and Cl 3p. A shell may have gaps between its marks, so its centre is a mean and needn't be a level. Weight in a distant band can pull a mark far out, and the centre too.", "The U lowers the filled states of the shell that it acts on and raises the empty ones, so these figures depend on its size.", "In reality the 5f states of Np are much changed by spin–orbit coupling and by correlation, which are left out, so their figures are only a rough guide.", "The shares of the highest filled and the lowest empty state are means over any states that are degenerate with them. Those within 0.3 eV can differ, since a flatter band nearby can outweigh that state.", "The rest of the states lies in shells that aren't named, such as most elements' outer s, or in no orbital, as between the atoms. Most metals' empty p shells aren't projected on, so their neighbours' counts and shares take in part of that weight.", "The empty d shell of Ca is projected on for the shares, and not for the counts.", "The d shells of Ca and Np are wide enough to take in part of the neighbours' states, so their weight in the filled states can be too high.", "The remaining notes are on the crystal's structure and ground state.", "The ground state's moments on neptunium are the spins alone, without the orbital moments that spin–orbit coupling brings. The real moments on neptunium, and their order, may be quite different, or they may vanish.", "With spin–orbit coupling a gap in r²SCAN+U is usually too narrow, so it needn't be nearer the real one than the gap without.", "r²SCAN+U can choose the wrong magnetic order, or give one to a crystal that really has none."], "caution": "The crystal's structure or ground state is in some doubt; see the notes after the results.", "structure": {"cell": {"a": 7.202, "c": 12.483}, "sites": [["Ca", "2c", "1/3", "2/3", 0.25], ["Ga", "2b", 0, 0, 0], ["Np", "2d", "2/3", "1/3", 0.25], ["Cl", "12i", -0.0028, 0.3556, 0.6315]], "relaxed_in": "r²SCAN+U (U = 1 eV on Np)", "starting_structure": "a calculated one from the Alexandria database"}, "values": {"filled_shells": {"Ga 4s": {"electrons_per_atom": 2.0, "centre_eV": -3.25, "lower_mark_eV": -5.1, "upper_mark_eV": -1.2}, "Ga 4p": {"electrons_per_atom": 0.7, "centre_eV": null, "lower_mark_eV": null, "upper_mark_eV": -2.8}, "Np 6d": {"electrons_per_atom": 1.6, "centre_eV": null, "lower_mark_eV": null, "upper_mark_eV": -2.8}, "Np 5f": {"electrons_per_atom": 4.2, "centre_eV": -0.23, "lower_mark_eV": -1.9, "upper_mark_eV": 0.0}, "Cl 3p": {"electrons_per_atom": 5.5, "centre_eV": -3.09, "lower_mark_eV": -4.0, "upper_mark_eV": -2.2}}, "shares_within_0.3_eV_of_the_valence_band_top_percent": {"Np 5f": 90, "Cl 3p": 8, "the rest": 1}, "shares_within_0.3_eV_of_the_conduction_band_bottom_percent": {"Np 5f": 95, "Cl 3p": 2, "Ga 4p": 1, "the rest": 1}, "shares_of_the_highest_filled_state_percent": {"Np 5f": 81, "Cl 3p": 15, "Ga 4s": 2, "the rest": 1}, "shares_of_the_lowest_empty_state_percent": {"Np 5f": 95, "Ga 4p": 2, "Cl 3p": 1, "the rest": 1}, "other_spins_edge_below_the_valence_band_top_eV": 0.87, "other_spins_edge_above_the_conduction_band_bottom_eV": 0.76, "top_and_bottom_have_opposite_spins": false}, "ground_state": {"method": "r²SCAN+U", "program": "dft", "energy_above_hull_meV_per_atom": 96, "magnetic_order": "ferromagnetic", "kind_of_order_is_decided_in_this_method": false}, "notes_on_the_results": {"notes": ["Part of Ga 4p lies far down, among the s bands, which pull its lower mark down to −15.1 eV, and can pull its centre too, which comes out at −5.40 eV, so neither is given as a value.", "Part of Np 6d lies far down, among the s bands, which pull its lower mark down to −15.3 eV, and can pull its centre too, which comes out at −5.58 eV, so neither is given as a value.", "The remaining notes are on the crystal's structure and ground state.", "The magnetic order is undecided, since the lowest states are too close to rank with confidence. The spins lie 7.2 Å or more apart and hardly couple, so they would be paramagnetic at all but the lowest temperatures.", "The electrons with a U may settle in several states, and this is the lowest that a search found in this cell."]}, "run_times": {"this_property": ["r²SCAN+U single point with density of states, 2 runs (18 atoms, 48 k-points, 405-point k-mesh for the density of states, spin-polarised): 57 s to 3.7 min each on 16 vCPUs (Intel Xeon).", "Of these, the runs added for the analysis of the shells (methods run: r²SCAN+U) used 15 vCPU-minutes.", "Of these, the runs added for the analysis of the band edges (methods run: r²SCAN+U) used 59 vCPU-minutes.", "A calculation may also rest on runs that weren't added for it."]}}